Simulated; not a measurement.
{"formula": "Sc2Ru3Zn", "space_group": "R-3m", "property": "magnetic ordering temperature, exchange couplings and magnons", "method": {"name": "r²SCAN linear response, with a classical Monte Carlo", "program": "The DFT code and UppASD 6.0.2"}, "notes": ["The spins are turned slightly, with all the electrons free to relax, and the energy is mapped on E = −Σ J e·e over pairs of unit vectors, so a positive J favours parallel spins.", "The Curie–Weiss temperature is much rougher than an ordering temperature, and can have the wrong sign where couplings compete.", "A coupling's neighbours are the number of such pairs that an atom of its first site has, on average.", "The remaining notes are on the crystal's structure and ground state.", "r²SCAN can give a metal moments that are too large, or that the real one lacks, and can choose the wrong order."], "caution": "Some of these results are doubtful; see the notes after them.", "values": {"curie_temperature_K": 382, "mean_field_temperature_K": 603, "curie_weiss_temperature_K": 603, "model_keeps_the_order": true, "magnon_bandwidth_meV": 909, "spin_wave_stiffness_meV_Å2": 592, "exchange_stiffness_pJ_per_m": 3.9, "mean_spins_with_what_they_induce_μB": {"Ru": 0.53}, "chief_couplings": [{"pair": "Ru–Ru", "distance_Å": 2.6, "neighbours": 4, "J_meV": 31.6}, {"pair": "Ru–Ru", "distance_Å": 4.42, "neighbours": 4, "J_meV": 1.0}, {"pair": "Ru–Ru", "distance_Å": 4.5, "neighbours": 4, "J_meV": -1.9}, {"pair": "Ru–Ru", "distance_Å": 5.2, "neighbours": 4, "J_meV": 7.0}, {"pair": "Ru–Ru", "distance_Å": 5.2, "neighbours": 2, "J_meV": 0.2}]}, "structure": {"cell": {"a": 5.201, "c": 12.475}, "sites": [["Sc", "6c", 0, 0, 0.3771], ["Ru", "9d", 0.5, 0, 0.5], ["Zn", "3a", 0, 0, 0]], "relaxed_in": "r²SCAN", "starting_structure": "a calculated one from the Alexandria database"}, "ground_state": {"method": "r²SCAN", "program": "dft", "energy_above_hull_meV_per_atom": 60, "magnetic_order": "ferromagnetic"}, "notes_on_the_results": {"notes": ["In this calculation it is a metal. The moment on Sc (0.24 μB) counts as induced, and not as a spin. Induced moments are by Hirshfeld's partitioning.", "All of one atom's couplings add up to: Ru +156 meV. The model fades them out between 12 and 24 Å, and each sum is of the faded ones, though the chief couplings are given whole.", "In the model this order is stable against every small turn, so no spiral, canting or other order lies lower.", "In one direction its order has next to no stiffness, since its layers or chains are hardly coupled or since couplings cancel, and a lone layer or chain of such spins never quite orders. So the Monte Carlo's figure is only an estimate: the temperature at which the order spreads across the finite sample that was simulated, or across one of its layers. Whether and where the real crystal orders would depend on its anisotropy and on quantum fluctuations, which are left out.", "The magnons are from linear spin-wave theory without anisotropy. Their stiffness is the geometric mean of three principal values that run from 71 to 1700 meV Å². The higher magnons would be broadened by the electrons' spin flips. The model holds these small moments at a fixed size, so its magnons may be far off.", "The response is on a k-mesh of 1,024 points, with a smearing of 0.1 eV.", "Moments this small change their size as they turn, which the model leaves out, so the temperatures may be wrong by a factor of two or more.", "A metal's distant couplings converge slowly. In our test on 142 metals of up to 16 atoms, by the force theorem, a k-mesh 1.5 times as fine, with the couplings faded out by 36 Å, changed the mean-field temperature by a median 1%. It changed those stiffnesses and magnon speeds that we would give as values by a median 3%, and one in ten by over 14%, and it reversed the order's stability against small turns in 9 of the metals.", "The remaining notes are on the crystal's structure and ground state.", "The ground state leaves out spin–orbit coupling, which is strong on Ru, and can change or remove the moments, and with them the order and any gap."]}, "run_times": {"this_property": ["r²SCAN single point (6 atoms, 175 k-points, spin-polarised, light settings): 10 s on 4 vCPUs (Intel Xeon).", "r²SCAN single point with exchange couplings (6 atoms, 1,024 k-points, spin-polarised): 9.4 min on 8 vCPUs (Intel Xeon).", "UppASD, classical Heisenberg Monte Carlo temperature scan with the model's ground state and spin waves (3 spins and 2,685 couplings per cell, supercells of some thousands of spins): 7.6 min on 4 vCPUs (AMD EPYC).", "Together these used 1.8 vCPU-hours."]}}